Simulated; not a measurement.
{"formula": "Pd5Si", "space_group": "C2/m", "property": "optical response and colour of a metal", "method": {"name": "r²SCAN", "program": "dft", "known_error": "In our tests on 21 metals, its reflectance near 633 nm missed the measured one by 4 percentage points in the median, but by 19 to 28 in copper, TiN and AuAl₂, and in an earlier test by 38 in VN."}, "notes": ["The spectrum is that of independent particles, without local fields or spin–orbit coupling. The free electrons' damping isn't calculated, but taken as 0.1 eV. The transitions between bands are smeared by 0.1 eV, and their lifetimes, which would smooth peaks and dips, are left out.", "A reflectance is a flat surface's at normal incidence, and the colour is that of its mirror reflection in daylight. They and ε are means over polarisations. The film is free-standing and has that mean ε, and the sunlight is AM1.5G. The sphere is far smaller than the wavelength, and a value for a range is a mean over photon energy.", "The lowest plasmon is taken as the first energy at which ε₁ rises through zero with an ε₂ under 2, or under 5 if that zero is sharp."], "values": {"unscreened_plasma_energy_of_free_electrons_eV": 4.14, "least_unscreened_plasma_energy_over_polarisations_eV": 3.84, "polarisation_of_plasmon_and_onset": "in the direction in which the crystal conducts best", "lowest_plasmon_eV": null, "interband_onset_eV": null, "reflectance_percent": {"450 nm": 56, "550 nm": 62, "633 nm": 66, "650 nm": 66}, "permittivity_at_633_nm": {"ε1": -11, "ε2": 20}, "interband_ε2": {"0.5 eV": 81, "0.75 eV": 63, "1 eV": 48, "1.25 eV": 36, "1.5 eV": 30, "2 eV": 19, "3 eV": 10, "5 eV": 5.2}, "plasmonic_quality_−ε1/ε2_at_633_nm": 0.53, "colour_CIELAB": {"L*": 83, "a*": 0, "b*": 5, "C*": 5}, "sunlight_absorbed_by_an_opaque_piece_percent": 34, "daylight_through_a_10_nm_film_percent": 24, "width_of_hyperbolic_range_eV": 0.0, "absorption_of_a_small_sphere_in_water_um2_per_um3": {"400 to 700 nm": 18, "700 to 1350 nm": 4.0}, "mean_interband_ε2_from_800_to_2500_nm": 49}, "structure": {"cell": {"a": 5.467, "b": 7.74, "c": 8.379, "beta": 99.91}, "sites": [["Pd", "4g", 0, 0.1799, 0], ["Pd", "4i", 0.2534, 0, 0.5017], ["Pd", "4i", 0.3588, 0, 0.8509], ["Pd", "8j", 0.0463, 0.2431, 0.6774], ["Si", "4i", 0.2214, 0, 0.2115]], "relaxed_in": "r²SCAN", "starting_structure": "a calculated one, made by putting other elements into a structure from the Materials Project or the Crystallography Open Database and relaxing it with the learned potential PET-OMat"}, "ground_state": {"method": "r²SCAN", "program": "dft", "energy_above_hull_meV_per_atom": 9, "magnetic_order": "none"}, "notes_on_the_results": {"notes": ["The free electrons' plasma energy is 4.14 eV (4.4 at 5° from c, 4.2 nearly perpendicular to the bc plane and 3.8 along b). The plasmon is given for light polarised in the direction in which the crystal conducts best. That polarisation's ε₁ first rises through zero at 6.44 eV, but with an ε₂ of 3.8 that is too damped to count as a plasmon. With such a loss a zero counts only if its width is under a fifth of its energy, and this one's width is 4.61 eV. That polarisation has no plasmon up to 24 eV.", "For light polarised in the direction in which the crystal conducts best, the ε₂ of the transitions between bands is already over 1 at 0.3 eV, the lowest energy that is looked at, so no onset is given.", "At 633 nm, depending on the polarisation, the reflectance runs from 64 to 68%, a contrast of 4 points.", "The absorption of a small sphere of it in water has no strong, clear peak between 0.5 and 5 eV, but rises to 80 μm² per μm³ by 5 eV. The sphere's plasmon needs ε₁ near −3.5 and a small ε₂.", "From 5.17 eV to 7.47 eV, ε₁ is negative for one polarisation and positive for another. But to count as hyperbolic it has to be larger in size than ε₂ in both, and no such range is 0.05 eV wide. Within that stretch it comes nearest at 6.51 eV, where ε is −0.48 + 4.3i at 49° from c and 0.46 + 4.2i at 39° from a."]}, "run_times": {"this_property": ["r²SCAN single point with independent-particle optics (12 atoms, 384 k-points, 104 empty bands): 42 min on 16 vCPUs (AMD EPYC)."]}}